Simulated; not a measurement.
{"title": "A matched pair for the selective deposition of Mo: MoCl₅, with BuPO₃H₂ as the inhibitor, on TiN(100) and on SiO₂", "precursor": "MoCl₅ [molybdenum pentachloride]", "inhibitor": "BuPO₃H₂ [butylphosphonic acid]", "co-reactant": "H₂ [hydrogen]", "series": ["Selective deposition: MoCl₅ [molybdenum pentachloride], after BuPO₃H₂ [butylphosphonic acid], on two surfaces. The first is each member in turn, and the second is amorphous SiO₂ with 4.1 OH per nm²", "Selective deposition: each precursor, after BuPO₃H₂ [butylphosphonic acid], on two surfaces. The first is bare TiN(100), and the second is amorphous SiO₂ with 4.1 OH per nm²", "Selective deposition: MoCl₅ [molybdenum pentachloride], after each inhibitor, on two surfaces. The first is bare TiN(100), and the second is amorphous SiO₂ with 4.1 OH per nm²"], "method": "Plane-wave PAW DFT, on periodic slabs. Learned potentials quenched any glass and proposed the poses and paths, and r²SCAN+rVV10 refined the lowest, so it gives the structures, bond lengths and charges. The other functionals' energies are single points on those structures, with hybrids only where the slab has a gap. A lower pose or path may exist, and only a few sorts of first reaction were searched. On a layer those were up to three sorts at what is left of the surface, and one attack on the inhibitor.", "known_errors": "Such calculations failed our test of whether they predict a measured selectivity. A kinetic rule, which we fixed beforehand, turned their energies into a call of growth on one surface, on the other, or with no selectivity. It was right for 22 of 50 published cases (44%), where always saying “no selectivity” is right for 25. Of the 25 selective cases it got 6 and had 3 backwards, and it called 9 of the other 25 selective. Where all the functionals agreed it was right for 19 of 38. On 24 further cases it got 11, as does that same guess. This tests the slabs, the energies and that rule together, and says nothing of any one energy's accuracy. The simpler comparisons of rates that are given here weren't tested themselves, and neither they nor the methods' agreement should be read as a forecast of whether or where a film grows. Each surface is one small, ideal patch, which is taken to stay as it is. A rate is that of the most reactive site that was found, however scarce, so a face with few such sites can seem as reactive as one with many. Steps, grain boundaries, dirt, later reactions, the precursor's decomposition in the gas and the growth of nuclei are left out, so a ratio of first steps' rates isn't a film's selectivity. This method's transition states missed our check against measurements: r²SCAN+rVV10 put 18 of 19, mostly of small molecules on silicon and metals, lower against the gas than experiments do, and was off by 0.38 eV on average (76% of their mean size, or 3.7 decades in a rate at 250 °C), and rev-vdW-DF2 by 0.30 eV (59%). A second check judged r²SCAN+rVV10's mean errors by pass marks that we fixed beforehand. Its measurements are mostly of small molecules, and its desorptions mostly of weakly bound ones, near 200 K. The 55 free-energy barriers to desorption from metals were 22% off, mostly too high, which passes, but is no better than guessing one value for all (rev-vdW-DF2 was 30% off, mostly too low, and misses). Without Au and Ag r²SCAN+rVV10's error is 32%, which would miss. The 31 on bare oxides and graphite were 18% off, which passes (rev-vdW-DF2 was 29% off, and misses). The 20 prefactors of desorption were 1.5 decades off, mostly too high, which only just passes, but is no better than guessing one value for all. The 16 free-energy barriers to a first reaction on metals were 26% off, mostly too low, which misses (rev-vdW-DF2 was 26% off, mostly too low, and misses). The 14 free-energy barriers to a layer's decomposition on metals were 51% off, mostly too high, which misses, and is no better than guessing one value for all (rev-vdW-DF2 was 50% off, and misses). The worst was four times too high, in a perfect layer that left its fragments no free site, and 3 more layers gave no value. The 10 chances that a precursor reacts at a collision were 4.2 decades off, too high in 8, which misses, and is no better than guessing one value for all (rev-vdW-DF2 was 4.0 decades off, too high in 8, and misses). About half of those references are our estimates from the dose that saturates a face, whereas the calculation is for its best site. The 12 chances that H₂ or CH₄ reacts at a collision with a metal were 1.6 decades off, too high in 12, which passes (rev-vdW-DF2 was 1.0 decades off, too high in 10, and passes). The 43 full layers' densities were 27% off, which misses. On metals the outcome was right for 42 of 43 molecules that react on heating, and 18 of 27 that leave whole, which misses. Another 5 of its slowest cases hadn't ended. No rate was checked for a precursor of Mo, Ru or Hf, on a native oxide, or for any precursor on a layer. The SiO₂ slab isn't in its lowest form. The values here count from the slab as it was prepared, unless they say otherwise.", "definitions": "Energies are electronic ones, in eV, with no zero-point term. A binding energy, a top and a reaction energy count from the surface and the molecule apart, and are negative where they lie lower. A reaction's top is its highest saddle, or what stands in for one, and its products may lie higher still. Its barrier is that top above the whole molecule's bound state, as it's given. No barrier was searched between that state and the gas or a path's start, so the desorption barrier is taken as the binding's size. A reaction's values are those of the site where its path was followed, and its product may lie lower at another. A table of the fastest reaction's rates takes each method's own fastest at each temperature. But on a layer each reaction's way in from the gas was followed too, and gives the top where it's the harder step. A layer's loss counts from the intact layer, with any co-reactant apart. It's that of one of the better-held molecules, so a weaker one may go sooner, and the last ones later. A method that has no value for it is given r²SCAN+rVV10's in the fates. Those and the uptakes are a freshly dosed layer's, before any co-reactant. A star marks what is bound to the surface, and ·H a molecule or ligand that has taken up a hydrogen.", "rates": {"about": "Rates are by transition-state theory, from each named method's energies on r²SCAN+rVV10's structures, with a value for each temperature. The spread is the range of the methods' logarithms. rev-vdW-DF2 and optB88-vdW are close kin, so their agreement shows little. Gases are ideal, with their translation, rigid rotation, symmetry number and spin. Calculated vibrations are r²SCAN+rVV10's harmonic ones, of the whole molecule and of the surface's light atoms that it engages. A small imaginary one counts as real, and any under 50 cm⁻¹ is raised to that. Vibrations from the clean face are r²SCAN+rVV10's harmonic ones for the same sort of state without the inhibitor, so they leave out any entropy that crowding takes. Estimated vibrations come from a rule of ours, which turns a gas's rigid motions into soft vibrations and is fitted to calculated ones, so their prefactors are only typical ones. On 919 calculated states, most of them outside that fit, it misses the free energy's thermal part by 12% on average (about 13-fold in a rate at 280 °C), and by far more with bulky ligands, so it's shifted to match a like calculated state where there is one. Every site is taken to cover 0.2 nm², to match the calculated one, to ignore its neighbours and to trap each molecule that strikes it while it's empty. Desorption follows from that by detailed balance. “At once” marks a constant over kT/h, about 10¹³ s⁻¹, where this theory fails and no spread is given. A reaction's rate is how fast an unreacted site is converted for good, if that were its only reaction. A product can fall back until its by-product leaves, or until a further step uses it up, which is assumed to take a second. Only the time that a site spends unreacted is counted, so a rate can exceed that step's. A reaction with no barrier, whose product lies below the bound molecule, is taken straight from the gas, with no wait as that molecule, so its rate is an upper limit. A layer's group that leaves as a molecule counts as lost only once it's in the gas. An H atom that splits off an arriving molecule on a metal is assumed not to return. The rate includes the wait for a molecule, so it can't exceed the collisions, and methods that all reach that limit may still differ on the barrier. Tunnelling, other conformers and a weakly bound molecule's free gliding are left out, so the spread isn't the whole error. These are single steps on an ideal face, and not rates of growth.", "celsius": [250, 400, 550], "pressures_Pa": {"precursor": 10, "inhibitor": 100, "co-reactant": 100}}, "surfaces": {"TiN(100)": {"is": "bare TiN(100)", "work_function_eV": {"r²SCAN+rVV10": 2.79}}, "SiO₂": {"is": "amorphous SiO₂ with 4.1 OH per nm²", "note": "This is one patch of 1.5 nm² of one glass, whose sites differ from each other and from other patches'. It has strained small rings, and hollows about 5 Å deep.", "slab's_band_edges_from_the_vacuum_eV": {"r²SCAN+rVV10": {"highest_filled": -8.15, "lowest_empty": -1.93}, "HSE06-D3(BJ)": {"highest_filled": -9.09, "lowest_empty": -1.75}}}}, "precursor_on_the_clean_surfaces": {"TiN(100)": {"whole_molecule": {"held_by": "4 bonds between its Cl and the face's Ti and 1 bond between its Mo and the face's N", "shortest_distances_Å": {"its Cl to the face's Ti": 2.42, "its Mo to the face's N": 2.23}, "its_most_stretched_bond": "Mo–Cl, by 10%", "bader_charge_of_the_bound_molecule_e": -1.43, "binding_energy_eV": {"r²SCAN+rVV10": -6.57, "rev-vdW-DF2": -5.69, "optB88-vdW": -5.89, "spread": "0.88 eV (13%)"}, "vibrations": "calculated", "desorption": {"log10_prefactor_per_second_at_400_C": 18.9, "log10_rate_constant_per_second": {"r²SCAN+rVV10": [-43.1, -29.3, -20.5], "rev-vdW-DF2": [-34.6, -22.7, -15.1], "optB88-vdW": [-36.6, -24.2, -16.4], "spread": [8.5, 6.6, 5.4]}}}, "fastest_reaction_by_r²SCAN+rVV10_at_400_C": {"equation": "MoCl₅ → MoCl₄* + Cl*", "doubts": ["Some of these results are doubtful; see the notes after them."], "sort": "scission of its Mo–Cl bond", "lengths_at_its_top_Å": {"Mo–Cl, parting": 3.46}, "bader_charge_of_the_gas's_atoms_at_its_end_e": -1.78, "reaction_energy_eV": {"r²SCAN+rVV10": -6.79, "rev-vdW-DF2": -5.97, "optB88-vdW": -6.19, "spread": "0.82 eV (12%)"}, "vibrations": "calculated", "log10_prefactor_per_second_at_400_C": 12.8, "notes_on_the_results": {"doubts": ["By r²SCAN+rVV10 at 400 °C its product mostly falls back, so its rate rests on the assumed further step, and would be higher if that is quicker."]}}}, "SiO₂": {"cell": "1.45 nm², 101 atoms before the gas, 1×1 k-points and 540 eV", "whole_molecule": {"held_by": "1 bond between its Mo and the face's O and 1 hydrogen bond between its Cl and the face's H", "shortest_distances_Å": {"its Mo to the face's O": 2.28, "its Cl to the face's H": 2.11}, "bader_charge_of_the_bound_molecule_e": -0.04, "binding_energy_eV": {"r²SCAN+rVV10": -1.08, "rev-vdW-DF2": -0.9, "optB88-vdW": -1.18, "HSE06-D3(BJ)": -1.15, "spread": "0.28 eV (26%)"}, "vibrations": "calculated", "desorption": {"log10_prefactor_per_second_at_400_C": 17.6, "log10_rate_constant_per_second": {"r²SCAN+rVV10": [8.3, 10.4, 11.7], "rev-vdW-DF2": [10.0, 11.7, 12.8], "optB88-vdW": [7.4, 9.7, 11.1], "HSE06-D3(BJ)": [7.6, 9.9, 11.3], "spread": [2.6, 2.0, 1.7]}}}, "fastest_reaction_by_r²SCAN+rVV10_at_400_C": {"equation": "O–H* + MoCl₅ → O–MoCl₄* + HCl", "doubts": ["Some of these results are doubtful; see the notes after them."], "sort": "exchange of its Cl with the face's O–H", "lengths_at_its_top_Å": {"O–H, parting": 1.83, "H–Cl, forming": 1.31, "Mo–O, forming": 1.96}, "reaction_energy_with_the_by_product_in_the_gas_eV": {"r²SCAN+rVV10": -0.2, "rev-vdW-DF2": -0.15, "optB88-vdW": -0.4, "HSE06-D3(BJ)": -0.35, "spread": "0.25 eV (125%)"}, "the_same_with_the_product_settled_to_a_lower_form_which_the_rates_do_not_use_eV": {"r²SCAN+rVV10": -0.67, "rev-vdW-DF2": -0.5, "optB88-vdW": -0.65, "HSE06-D3(BJ)": -0.72, "spread": "0.22 eV (33%)"}, "desorption_barrier_of_the_by_product_eV": {"r²SCAN+rVV10": 0.34, "rev-vdW-DF2": 0.31, "optB88-vdW": 0.4, "HSE06-D3(BJ)": 0.37, "spread": "0.09 eV (26%)"}, "vibrations": "calculated", "log10_prefactor_per_second_at_400_C": 13.3, "notes_on_the_results": {"doubts": ["Another proposed path, which might be lower, came to nothing in DFT."]}}, "other_reactions": [{"equation": "MoCl₅ → MoCl₄* + Cl*", "no_result": "DFT followed it, but its top, its product or its rate was unsound, so its values are left out. As calculated it wasn't clearly faster than those that are given, though it might be."}]}}, "inhibitor_on_the_clean_surfaces": {"TiN(100)": {"whole_molecule": {"held_by": "1 bond between its P and the face's N and 3 bonds between its O and the face's Ti", "shortest_distances_Å": {"its P to the face's N": 1.66, "its O to the face's Ti": 2.11}, "its_most_stretched_bond": "P–O, by 15%", "bader_charge_of_the_bound_molecule_e": -0.02, "binding_energy_eV": {"r²SCAN+rVV10": -1.8, "rev-vdW-DF2": -1.46, "optB88-vdW": -1.58, "spread": "0.34 eV (19%)"}, "vibrations": "calculated", "desorption": {"log10_prefactor_per_second_at_400_C": 20.7, "log10_rate_constant_per_second": {"r²SCAN+rVV10": [4.7, 8.3, 10.5], "rev-vdW-DF2": [7.9, 10.8, 12.5], "optB88-vdW": [6.7, 9.9, 11.8], "spread": [3.2, 2.5, 2.0]}}}, "fastest_reaction_by_r²SCAN+rVV10_at_400_C": {"equation": "BuPO₃H₂ → O₂P(OH)Bu* + H*, by O–H scission, with the H going to the face's N", "doubts": ["Some of these results are doubtful; see the notes after them."], "sort": "scission of its O–H bond at the face's N", "bader_charge_of_the_gas's_atoms_at_its_end_e": -0.43, "reaction_energy_eV": {"r²SCAN+rVV10": -2.67, "rev-vdW-DF2": -2.26, "optB88-vdW": -2.5, "spread": "0.41 eV (15%)"}, "vibrations": "calculated", "notes_on_the_results": {"doubts": ["No barrier was found on the path to its product, so its rate is an upper limit."]}}, "notes_on_the_results": {"doubts": ["The bound molecule's P has become five-fold, by a covalent bond to the face's N. The binding includes that addition, and no barrier to it was searched for."]}}, "SiO₂": {"cell": "1.45 nm², 101 atoms before the gas, 1×1 k-points and 540 eV", "whole_molecule": {"held_by": "2 hydrogen bonds between its O and the face's H and 2 hydrogen bonds between its H and the face's O", "shortest_distances_Å": {"its O to the face's H": 1.61, "its H to the face's O": 1.77}, "bader_charge_of_the_bound_molecule_e": 0.02, "binding_energy_eV": {"r²SCAN+rVV10": -1.62, "rev-vdW-DF2": -1.52, "optB88-vdW": -1.73, "HSE06-D3(BJ)": -1.7, "ωB97M-V": -1.57, "spread": "0.21 eV (13%)"}, "vibrations": "calculated", "desorption": {"log10_prefactor_per_second_at_400_C": 20.5, "log10_rate_constant_per_second": {"r²SCAN+rVV10": [5.8, 9.1, 11.2], "rev-vdW-DF2": [6.8, 9.9, 11.8], "optB88-vdW": [4.8, 8.3, 10.5], "HSE06-D3(BJ)": [5.0, 8.5, 10.7], "ωB97M-V": [6.3, 9.5, 11.5], "spread": [2.0, 1.6, 1.3]}}}, "fastest_reaction_by_r²SCAN+rVV10_at_400_C": {"equation": "OH* + BuPO₃H₂ → O₂P(OH)Bu* + H₂O", "sort": "condensation of its O–H with the face's O–H group", "lengths_at_its_top_Å": {"O–H, parting": 1.57, "Si–O, parting": 2.0, "H–O, forming": 1.0, "Si–O, forming": 1.71}, "reaction_energy_with_the_by_product_in_the_gas_eV": {"r²SCAN+rVV10": -0.85, "rev-vdW-DF2": -0.8, "optB88-vdW": -0.96, "HSE06-D3(BJ)": -0.97, "ωB97M-V": -0.88, "spread": "0.17 eV (20%)"}, "the_same_with_the_product_settled_to_a_lower_form_which_the_rates_do_not_use_eV": {"r²SCAN+rVV10": -1.06, "rev-vdW-DF2": -1.01, "optB88-vdW": -1.19, "HSE06-D3(BJ)": -1.18, "ωB97M-V": -1.04, "spread": "0.18 eV (17%)"}, "desorption_barrier_of_the_by_product_eV": {"r²SCAN+rVV10": 0.46, "rev-vdW-DF2": 0.36, "optB88-vdW": 0.41, "HSE06-D3(BJ)": 0.38, "ωB97M-V": 0.41, "spread": "0.10 eV (22%)"}, "vibrations": "calculated", "log10_prefactor_per_second_at_400_C": 12.1}, "other_reactions": [{"equation": "BuPO₃H₂ → O₂P(OH)Bu* + H*, by O–H scission, opening one of the face's Si–O bonds", "doubts": ["Some of these results are doubtful; see the notes after them."], "r²SCAN+rVV10": {"reaction_energy_eV": -1.45}, "notes_on_the_results": {"doubts": ["At 400 °C its product mostly falls back.", "Its top has no imaginary vibration among the atoms that were moved, so it's very flat, or needs more of the face to move.", "Its reaction energy is that of a lower form of the product, to which no way was calculated."]}}]}}, "inhibitor_layers": {"TiN(100)": {"form": "a layer of PC₄H₁₀O₃ from BuPO₃H₂, held by O–Ti bonds (BuPO₃H₂ → PC₄H₁₀O₃* + ½ H₂)", "doubts": ["Some of these results are doubtful; see the notes after them."], "molecules_in_the_cell": 10, "molecules_per_nm2": 5.6, "height_Å": 8.7, "bonds_to_the_face": {"O–Ti": {"for_each_molecule": 2.0, "mean_Å": 2.04}}, "share_of_the_face_hidden_from_above": 1.0, "widest_opening_from_above_Å": 0.0, "widest_opening_with_one_missing_Å": 1.9, "energy_of_adding_the_first_eV": {"r²SCAN+rVV10": -3.25, "rev-vdW-DF2": -2.82, "optB88-vdW": -3.09, "spread": "0.43 eV (13%)"}, "loss_by_heat": {"equation": "2 PC₄H₁₀O₃* → PC₄H₁₀O₂* + PC₄H₉O₃* + HO*", "doubts": ["An acid's layer on a metal may also decompose by C–H scission, which wasn't searched, and so may go far sooner than this.", "Some of these results are doubtful; see the notes after them."], "reaction_energy_eV": {"r²SCAN+rVV10": 2.65, "rev-vdW-DF2": 2.56, "optB88-vdW": 2.51, "spread": "0.14 eV (5%)"}, "vibrations": "calculated and estimated", "notes_on_the_results": {"doubts": ["By r²SCAN+rVV10 at 400 °C its product mostly falls back, so its rate of crossing is an upper limit on its decomposing by this path.", "In 2 PC₄H₁₀O₃* → PC₄H₁₀O₂* + PC₄H₉O₃* + HO* nothing was followed to the gas. Its products lie where the path ended, which may be far above their lowest places. So the molecule may decompose nearly as fast as it crosses that top."]}}, "loss_by_H₂": {"equation": "C₄H₁₀O₃P* + H₂ → BuPO₃H₂ + H*", "doubts": ["Some of these results are doubtful; see the notes after them."], "vibrations": "calculated", "notes_on_the_results": {"doubts": ["A stretch of its way has no located saddle, and a higher one may lie there.", "This is of H₂'s binding. No bound state of the whole molecule was found."]}}, "notes_on_the_results": {"doubts": ["The program warned of the cell with 6 molecules (density in vacuum).", "The program warned of the cell with 7 molecules (density in vacuum).", "The program warned of the cell with 8 molecules (density in vacuum).", "The program warned of the cell with 9 molecules (density in vacuum).", "The program warned of the cell with 10 molecules (density in vacuum).", "The program warned of the cell with 11 molecules (density in vacuum).", "The program warned of the layer with a hole (density in vacuum)."]}}, "SiO₂": {"form": "a layer of PC₄H₁₀O₃ from BuPO₃H₂, held by O–Si bonds, in place of some of the face's OH (BuPO₃H₂ + OH* → PC₄H₁₀O₃* + H₂O)", "molecules_in_the_cell": 5, "molecules_per_nm2": 3.4, "height_Å": 6.0, "bonds_to_the_face": {"O–Si": {"for_each_molecule": 1.0, "mean_Å": 1.62}}, "hydrogen_bonds": {"the face's O–H to its O": {"for_each_molecule": 0.2, "mean_Å": 1.59}, "its O–H to the face's O": {"for_each_molecule": 0.2, "mean_Å": 1.89}}, "share_of_the_face_hidden_from_above": 0.88, "widest_opening_from_above_Å": 2.2, "widest_opening_with_one_missing_Å": 2.9, "face's_protons_left_in_the_cell": {"O–H": 1}, "energy_of_adding_the_first_eV": {"r²SCAN+rVV10": -1.03, "rev-vdW-DF2": -1.0, "optB88-vdW": -1.17, "HSE06-D3(BJ)": -1.16, "ωB97M-V": -1.01, "spread": "0.17 eV (17%)"}, "loss_by_heat": {"equation": "C₄H₁₀O₃P* + H* → BuPO₃H₂", "doubts": ["Some of these results are doubtful; see the notes after them."], "note": "In r²SCAN+rVV10 its top is crossed far faster than this, and the rate is set by the escape of what leaves.", "reaction_energy_with_the_by_product_in_the_gas_eV": {"r²SCAN+rVV10": 3.76, "rev-vdW-DF2": 3.46, "optB88-vdW": 3.73, "HSE06-D3(BJ)": 3.72, "ωB97M-V": 3.72, "spread": "0.30 eV (8%)"}, "vibrations": "calculated", "notes_on_the_results": {"doubts": ["The layer is crowded, in that its weakest molecule gains 0.4 eV less than a lone one in r²SCAN+rVV10. Any one molecule's loss can relieve that, so a fast loss may only thin the layer.", "At the end of the path of C₄H₁₀O₃P* + H* → BuPO₃H₂, what should leave has given a proton away, and is still bonded to the face's Si. So that state isn't the equation's products, and no energy is given for those on the surface."]}}, "loss_by_H₂": {"equation": "C₄H₁₀O₃P* + H₂ → BuPO₃H₂ + H*", "doubts": ["Some of these results are doubtful; see the notes after them."], "vibrations": "calculated", "notes_on_the_results": {"doubts": ["The layer is crowded, in that its weakest molecule gains 0.4 eV less than a lone one in r²SCAN+rVV10. Any one molecule's loss can relieve that, so a fast loss may only thin the layer."]}}}}, "precursor_on_a_full_layer": {"TiN(100)": {"cell": "1.78 nm², with 340 atoms in the slab and its layer, 2×2 k-points and a cutoff of 540 eV", "doubts": ["Some of these results are doubtful; see the notes after them."], "whole_molecule": {"held_by": "the charge that it has traded with the surface, with no bond or hydrogen bond, going by distances", "shortest_distances_Å": {"its Cl to an inhibitor's H": 2.61}, "height_of_its_Mo_above_the_undisturbed_layer's_highest_heavy_atom_Å": 2.7, "bader_charge_of_the_bound_molecule_e": -0.63, "binding_energy_eV": {"r²SCAN+rVV10": -1.33, "rev-vdW-DF2": -0.96, "optB88-vdW": -1.21, "spread": "0.37 eV (28%)"}, "vibrations": "estimated", "desorption": {"log10_prefactor_per_second_at_400_C": 16.8, "log10_rate_constant_per_second": {"r²SCAN+rVV10": [5.4, 8.0, 9.6], "rev-vdW-DF2": [8.9, 10.7, 11.8], "optB88-vdW": [6.5, 8.8, 10.3], "spread": [3.5, 2.7, 2.2]}}}, "notes_on_the_results": {"doubts": ["The bound precursor is partly or wholly an ion, with no bond to the face or the layer. Such ions repel, so this binding holds only for about one to a cell, and doesn't show that they would fill the sites. No hybrid checked that transfer of charge, which semilocal functionals tend to overstate."]}}, "SiO₂": {"cell": "1.45 nm², with 181 atoms in the slab and its layer, 1×1 k-points and a cutoff of 540 eV", "doubts": ["Some of these results are doubtful; see the notes after them."], "not_searched": ["The clean face's reaction MoCl₅ → MoCl₄* + Cl* wasn't searched here."], "whole_molecule": {"held_by": "no bond or hydrogen bond, going by distances", "shortest_distances_Å": {"its Mo to an inhibitor's O": 3.42}, "height_of_its_Mo_above_the_undisturbed_layer's_highest_heavy_atom_Å": -1.8, "bader_charge_of_the_bound_molecule_e": 0.01, "binding_energy_eV": {"r²SCAN+rVV10": -0.8, "rev-vdW-DF2": -0.63, "optB88-vdW": -0.97, "HSE06-D3(BJ)": -0.9, "spread": "0.34 eV (42%)"}, "vibrations": "estimated", "desorption": {"log10_prefactor_per_second_at_400_C": 16.5, "log10_rate_constant_per_second": {"r²SCAN+rVV10": [11.3, 12.5, 13.2], "rev-vdW-DF2": [12.9, "at once", "at once"], "optB88-vdW": [9.7, 11.2, 12.2], "HSE06-D3(BJ)": [10.3, 11.7, 12.6], "spread": [3.2, null, null]}}}, "fastest_reaction_by_r²SCAN+rVV10_at_400_C": {"equation": "[C₄H₉O₃P]H* + MoCl₅ → [C₄H₉O₃P]MoCl₄* + HCl, where the inhibitor's group is in square brackets", "doubts": ["Some of these results are doubtful; see the notes after them."], "sort": "an attack at the inhibitor's own O–H", "lengths_at_its_top_Å": {"O–H, parting": 1.31, "H–Cl, forming": 1.49, "Mo–O, forming": 2.1}, "reaction_energy_with_the_by_product_in_the_gas_eV": {"r²SCAN+rVV10": 0.03, "rev-vdW-DF2": 0.1, "optB88-vdW": -0.19, "HSE06-D3(BJ)": -0.1, "spread": "0.29 eV"}, "desorption_barrier_of_the_by_product_eV": {"r²SCAN+rVV10": 0.67, "rev-vdW-DF2": 0.6, "optB88-vdW": 0.7, "HSE06-D3(BJ)": 0.67, "spread": "0.10 eV (15%)"}, "vibrations": "calculated and estimated", "log10_prefactor_per_second_at_400_C": 12.2, "notes_on_the_results": {"doubts": ["Its saddle wasn't followed down to the reactants and the products.", "Its product's acid group has another O that could also bond to the Mo. That chelate wasn't searched for, and may be lower."]}}, "notes_on_the_results": {"doubts": ["D3's coefficients for Mo switch near these structures, by a step of about 0.10 eV for each such atom, so HSE06-D3(BJ)'s values are less sure."]}}}, "precursor_on_a_layer_with_one_molecule_missing": {"TiN(100)": {"cell": "1.78 nm², with 322 atoms in the slab and its layer, 2×2 k-points and a cutoff of 540 eV", "doubts": ["Some of these results are doubtful; see the notes after them."], "whole_molecule": {"held_by": "the charge that it has traded with the surface, with no bond or hydrogen bond, going by distances", "shortest_distances_Å": {"its Cl to an inhibitor's H": 2.55}, "height_of_its_Mo_above_the_undisturbed_layer's_highest_heavy_atom_Å": 1.0, "bader_charge_of_the_bound_molecule_e": -0.74, "binding_energy_eV": {"r²SCAN+rVV10": -1.73, "rev-vdW-DF2": -1.26, "optB88-vdW": -1.6, "spread": "0.47 eV (27%)"}, "vibrations": "estimated", "desorption": {"log10_prefactor_per_second_at_400_C": 16.8, "log10_rate_constant_per_second": {"r²SCAN+rVV10": [1.5, 5.0, 7.1], "rev-vdW-DF2": [6.1, 8.5, 10.0], "optB88-vdW": [2.8, 6.0, 8.0], "spread": [4.6, 3.5, 2.9]}}}, "other_reactions": [{"equation": "MoCl₅ → MoCl₄* + Cl*", "doubts": ["Some of these results are doubtful; see the notes after them."], "r²SCAN+rVV10": {"reaction_energy_eV": -2.1}, "notes_on_the_results": {"doubts": ["At 400 °C its product mostly falls back.", "Its saddle wasn't followed down to the reactants and the products.", "Its product has a MoCl₄ with no bond to the face or the layer. Whether that would stay wasn't calculated."]}}], "notes_on_the_results": {"doubts": ["The bound precursor is partly or wholly an ion, with no bond to the face or the layer. Such ions repel, so this binding holds only for about one to a cell, and doesn't show that they would fill the sites. No hybrid checked that transfer of charge, which semilocal functionals tend to overstate."]}}, "SiO₂": {"cell": "1.45 nm², with 165 atoms in the slab and its layer, 1×1 k-points and a cutoff of 540 eV", "not_searched": ["The clean face's reaction MoCl₅ → MoCl₄* + Cl* wasn't searched here."], "whole_molecule": {"held_by": "bonding of its Mo to an inhibitor's O and hydrogen bonding of its Cl to the face's H", "shortest_distances_Å": {"its Cl to the face's H": 2.18, "its Mo to an inhibitor's O": 2.05}, "height_of_its_Mo_above_the_undisturbed_layer's_highest_heavy_atom_Å": -3.0, "bader_charge_of_the_bound_molecule_e": -0.15, "binding_energy_eV": {"r²SCAN+rVV10": -1.66, "rev-vdW-DF2": -1.53, "optB88-vdW": -1.87, "HSE06-D3(BJ)": -1.83, "spread": "0.34 eV (20%)"}, "vibrations": "estimated", "desorption": {"log10_prefactor_per_second_at_400_C": 17.6, "log10_rate_constant_per_second": {"r²SCAN+rVV10": [2.2, 5.6, 7.8], "rev-vdW-DF2": [3.4, 6.6, 8.6], "optB88-vdW": [0.1, 4.0, 6.5], "HSE06-D3(BJ)": [0.5, 4.3, 6.7], "spread": [3.3, 2.6, 2.1]}}}, "fastest_reaction_by_r²SCAN+rVV10_at_400_C": {"equation": "[C₄H₉O₃P]H* + MoCl₅ → [C₄H₉O₃P]MoCl₄* + HCl, where the inhibitor's group is in square brackets", "doubts": ["Some of these results are doubtful; see the notes after them."], "sort": "an attack at the inhibitor's own O–H, with the precursor bonding to that group's free O", "reaction_energy_with_the_by_product_in_the_gas_eV": {"r²SCAN+rVV10": 0.0, "rev-vdW-DF2": 0.0, "optB88-vdW": -0.33, "HSE06-D3(BJ)": -0.2, "spread": "0.33 eV"}, "vibrations": "estimated", "notes_on_the_results": {"doubts": ["Its energy rises all the way to its products, with no transition state.", "Its product's acid group has another O that could also bond to the Mo. That chelate wasn't searched for, and may be lower.", "In the learned potential its products didn't keep the equation's bonds while they lay together on the surface, so only their energy apart is given."]}}}}, "comparison": {"about": "These are calculated steps on ideal slabs, and no forecast of whether or where a film grows, even where the methods agree. A rule that we built on such steps called 22 of 50 published cases of selective deposition rightly (44%), where always saying “no selectivity” gets 25. What follows comes from the same states as the rates above. The precursor's uptake is how often an empty site gains it for at least a second. Where the bound molecule stays that long, every collision is assumed to count, less any that a calculated saddle before that state turns back. Otherwise it's the collisions times the chance of its likeliest reaction that leaves its central atom there. It has a range where a product can fall back or carry that atom off, or where the whole molecule, if it ignored its neighbours, would fill most sites but leaves within a second, as the further step that uses that state up takes a second or no time. Where r²SCAN+rVV10 has a by-product leave within that second, its calculated exit is the further step, and gives no range. By our own criterion the inhibitor stays where a lone molecule takes the layer's form within 100 s at 100 Pa, and then can't return to the gas within a second. A form that loses an H to a metal, or an acidic one to a bare metallic nitride's N or a metal's adsorbed O (whose hop to the metal is assumed), stays instead unless it's over 0.2 eV uphill in free energy, with that H adsorbed or gone as H₂ at 0.1 Pa, and always where we lack the H's energy. The layer is then taken to be complete, unless heat removes one of its molecules, or takes one over the top of a scission on a metal (other than a β hydrogen's), within a second, which may only thin it, and the precursor then has no rate. Nor has it where a form that wouldn't last crosses such a top, or loses one of two fragments other than H, sooner than it returns to the gas. Otherwise, where no form stays the surface is taken to be clean, though a few molecules may still break there, and where only another form does, whose layer wasn't calculated, the precursor has no rate. A layer is full by our own cut-off on what a further molecule gains, and a missing molecule's site is as it was before the inhibitor came. Further bonds, cross-links and reactions of a molecule's leftover ligands are left out, and only a few sorts of loss were searched. A form that has given off a by-product is assumed not to return, though on a hydroxylated oxide it might, by taking a neighbouring OH's proton.", "the_inhibitor's_fate": {"TiN(100)": {"note": "These leave out a possible way of decomposing, which wasn't searched.", "r²SCAN+rVV10": ["stays", "stays", "stays"], "rev-vdW-DF2": ["stays", "stays", "stays"], "optB88-vdW": ["stays", "stays", "stays"]}, "SiO₂": {"r²SCAN+rVV10": ["stays", "stays", "stays"], "rev-vdW-DF2": ["stays", "stays", "stays"], "optB88-vdW": ["stays", "stays", "stays"], "HSE06-D3(BJ)": ["stays", "stays", "stays"], "ωB97M-V": ["stays", "stays", "stays"]}}, "log10_of_the_precursor's_uptake_on_TiN(100)_over_that_on_SiO₂": {"without the inhibitor": {"r²SCAN+rVV10": [1.0, 1.8, 2.2], "rev-vdW-DF2": [2.0, 2.5, 2.8], "optB88-vdW": [0.0, 0.4, 1.0], "spread": [2.0, 2.1, 1.8]}}, "at_400_C": {"the inhibitor": "By r²SCAN+rVV10, on TiN(100) the inhibitor stays, and on SiO₂ it stays. On TiN(100) the layer's form lasts only if the H that it loses is carried off. On TiN(100) the layer may decompose far sooner than calculated, by a scission that wasn't searched.", "without the inhibitor": "By r²SCAN+rVV10, on TiN(100) the precursor binds by 6.6 eV and stays, and is assumed to be taken up at every collision, which is an upper limit, as any barrier on its way in is left out. On SiO₂ the precursor is taken up by reacting (O–H* + MoCl₅ → O–MoCl₄* + HCl), at about 10^2 s⁻¹. On SiO₂ that reaction may have an easier way than the one that is given, so the rate may be too low. Its calculated uptake is at least tenfold faster on TiN(100) by r²SCAN+rVV10 and rev-vdW-DF2, but within tenfold on the two by optB88-vdW. It's over 1 s⁻¹ on both by all 3 methods."}}, "run_times": {"about": "Measured hours of all the calculations that this pair draws on, most of which other records share. A card is a GPU.", "programs": ["dft", "dft", "PET-MAD-S 1.6.0", "dft-python", "simple-dftd3 1.7"], "r²SCAN+rVV10": {"core_hours": 2952.47}, "rev-vdW-DF2": {"core_hours": 296.26}, "optB88-vdW": {"core_hours": 281.65}, "HSE06-D3(BJ)": {"core_hours": 3.9, "card_hours": 0.3}, "ωB97M-V": {"core_hours": 3.34, "card_hours": 0.28}, "searches, and other runs": {"core_hours": 1620.6, "card_hours": 0.27}}}